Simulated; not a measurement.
{"formula": "YWMnSi2", "space_group": "I-4m2", "property": "optical response and colour of a metal", "method": {"name": "r²SCAN", "program": "dft", "known_error": "In our tests on 21 metals, its reflectance near 633 nm missed the measured one by 4 percentage points in the median, but by 19 to 28 in copper, TiN and AuAl₂, and in an earlier test by 38 in VN."}, "notes": ["The spectrum is that of independent particles, without local fields or spin–orbit coupling. The free electrons' damping isn't calculated, but taken as 0.1 eV. The transitions between bands are smeared by 0.1 eV, and their lifetimes, which would smooth peaks and dips, are left out.", "A reflectance is a flat surface's at normal incidence, and the colour is that of its mirror reflection in daylight. They and ε are means over polarisations. The film is free-standing and has that mean ε, and the sunlight is AM1.5G. The sphere is far smaller than the wavelength, and a value for a range is a mean over photon energy.", "These are the figures of the magnetic order that is given, and can change much with that order. The plasma energy and colour can be far off if the moments are false.", "The lowest plasmon is taken as the first energy at which ε₁ rises through zero with an ε₂ under 2, or under 5 if that zero is sharp. The strongest peak of energy loss can lie far higher. Over 8 eV ε₁ often grazes zero, so the plasmon can be many eV wide, and another zero could have counted. Its energy hasn't been tested against measurement.", "The remaining notes are on the crystal's structure and ground state.", "r²SCAN can give a metal moments that are too large, or that the real one lacks, and can choose the wrong order."], "structure": {"cell": {"a": 3.942, "c": 10.968}, "sites": [["Y", "2a", 0, 0, 0], ["W", "2c", 0, 0.5, 0.25], ["Mn", "2d", 0, 0.5, 0.75], ["Si", "4e", 0, 0, 0.3893]], "relaxed_in": "r²SCAN", "starting_structure": "a calculated one from the Alexandria database"}, "values": {"unscreened_plasma_energy_of_free_electrons_eV": 2.7, "least_unscreened_plasma_energy_over_polarisations_eV": 2.13, "polarisation_of_plasmon_and_onset": "across c", "lowest_plasmon_eV": 18.39, "interband_onset_eV": null, "reflectance_percent": {"450 nm": 44, "550 nm": 49, "633 nm": 50, "650 nm": 51}, "permittivity_at_633_nm": {"ε1": 5.9, "ε2": 21}, "interband_ε2": {"0.5 eV": 27, "0.75 eV": 33, "1 eV": 27, "1.25 eV": 25, "1.5 eV": 22, "2 eV": 20, "3 eV": 16, "5 eV": 10}, "colour_CIELAB": {"L*": 75, "a*": 0, "b*": 5, "C*": 5}, "sunlight_absorbed_by_an_opaque_piece_percent": 49, "daylight_through_a_10_nm_film_percent": 25, "width_of_hyperbolic_range_eV": 0.0, "absorption_of_a_small_sphere_in_water_um2_per_um3": {"400 to 700 nm": 13, "700 to 1350 nm": 4.9}, "mean_interband_ε2_from_800_to_2500_nm": 27}, "ground_state": {"method": "r²SCAN", "program": "dft", "energy_above_hull_meV_per_atom": 56, "magnetic_order": "ferromagnetic"}, "notes_on_the_results": {"notes": ["The free electrons' plasma energy is 2.70 eV (2.9 across c and 2.1 along c). The plasmon is given for light polarised across c, where the crystal conducts best. That polarisation's ε₁ first rises through zero at 0.44 eV, but with an ε₂ of 39 that is too damped to count as a plasmon. The lowest zero that is sharp, or has little loss, is the plasmon at 18.39 eV.", "Up to 8 eV, the mean ε₂ of the transitions between bands has a local peak of 34 at 0.7 eV. For light polarised across c, the ε₂ of the transitions between bands is already over 1 at 0.3 eV, the lowest energy that is looked at, so no onset is given. A clear window, in which it stays under 1 just above the plasmon, is looked for only where the plasmon lies under 5 eV.", "The absorption of a small sphere of it in water has no strong, clear peak between 0.5 and 5 eV, but rises to 46 μm² per μm³ by 5 eV. The sphere's plasmon needs ε₁ near −3.5 and a small ε₂.", "From 6.48 eV to 6.71 eV, ε₁ is negative for one polarisation and positive for another, and that is the widest of several such stretches. But to count as hyperbolic it has to be larger in size than ε₂ in both, and no such range is 0.05 eV wide. Within that stretch it comes nearest at 6.54 eV, where ε is −0.47 + 7.0i across c and 0.57 + 8.2i along c."]}, "run_times": {"this_property": ["r²SCAN single point with independent-particle optics (5 atoms, 1,568 k-points, 784-point k-mesh for the optics, 67 bands, k·p interpolation between the k-points, spin-polarised): 2.7 min on 4 vCPUs (Intel Xeon)."]}}